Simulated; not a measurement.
{"formula": "Cs2Li2SnBr6", "space_group": "C2/m", "property": "band gap", "method": {"name": "HSE06, without phonons or spin–orbit coupling, but for the values that name the coupling", "program": "dft", "known_error": "In our tests on 31 oxides and halides of Zn, Cd, Ga, In, Ge, Sn or Sb, HSE06's gap was nearly always narrower than the measured one, by 0.55 eV on average."}, "notes": ["HSE06's band edges were sought on its k-mesh, at points where the ground state's bands lie at or near their edges, and where its own levels pointed to a narrower gap. So a place that symmetry doesn't fix is usually taken from those bands, and is only rough.", "The change that spin–orbit coupling makes to the gap is from HSE06 made self-consistent with it.", "Coordinates of k are in the reciprocal axes of the conventional cell."], "structure": {"cell": {"a": 13.703, "b": 7.865, "c": 8.116, "beta": 116.59}, "sites": [["Cs", "4i", 0.2193, 0, 0.6895], ["Li", "4i", 0.4335, 0, 0.2573], ["Sn", "2a", 0, 0, 0], ["Br", "4i", 0.241, 0, 0.1554], ["Br", "8j", 0.0406, 0.2498, 0.2955]], "relaxed_in": "r²SCAN+rVV10", "starting_structure": "a calculated one from the Alexandria database"}, "values": {"band_gap_eV": 3.69, "gap_type": "indirect", "valence_top_at": "near k = (0.02, 0.43, −0.5)", "conduction_bottom_at": "zone-boundary point k = (1, 0, −0.5)", "least_direct_gap_eV": 3.96, "least_direct_gap_at": "zone-boundary point k = (0.5, 0.5, 0)", "band_gap_with_spin_orbit_eV": 3.63, "least_direct_gap_with_spin_orbit_eV": 3.9}, "ground_state": {"method": "r²SCAN+rVV10", "program": "dft", "energy_above_hull_meV_per_atom": 66, "band_gap_eV": 3.21, "band_gap_with_spin_orbit_eV": 3.15, "magnetic_order": "none"}, "run_times": {"this_property": ["HSE06 single point with band energies, 2 runs (11 atoms, 16 k-points): 12 s (bands at 6 k-points) and 12 s (bands at 2 k-points) on 16 vCPUs (Intel Xeon).", "HSE06+SOC single point with band energies (11 atoms, 16 k-points, bands at 2 k-points): 87 s on 16 vCPUs (Intel Xeon).", "Together these used 30 vCPU-minutes."]}}